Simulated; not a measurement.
{"formula": "TlIn2UI6", "space_group": "R3", "property": "effective masses", "method": {"name": "r²SCAN+U without spin–orbit coupling or phonons, as the bare bands' conductivity masses, averaged over each edge's carriers at 300 K", "program": "The DFT code and BoltzTraP2 26.3.1"}, "notes": ["A carrier's mass is the harmonic mean over directions.", "The distance to the next band is the least at one k-point, among the states within 0.1 eV of the edge.", "A density-of-states mass is that of one band with both spins which would hold as many carriers.", "The moments are held in their order, which a real crystal may have lost at 300 K. Another order, even of nearly the same energy, can halve or double a heavy mass.", "Values are capped at 50 mₑ. A heavier mass is only rough, and the interpolation's noise can make it far too light.", "These masses can depend strongly on the U, and with the same U two codes differed by a quarter in one of our tests. Real carriers in such a crystal may hop as small polarons, which are left out.", "In reality an actinide's 5f bands are much changed by spin–orbit coupling and by correlation, which are left out, so the figures for any edge that is made of them are only a rough guide.", "Coordinates of k are in the reciprocal axes of the conventional cell.", "The remaining notes are on the crystal's structure and ground state.", "The ground state's moments on uranium are the spins alone, without the orbital moments that spin–orbit coupling brings. The real moments on uranium, and their order, may be quite different, or they may vanish.", "In our tests on UO₂, CeO₂ and CeF₃, the gap in r²SCAN+U was about 1 to 3 eV too narrow (against the measured gaps in Chen and Kaltsoyannis, J. Phys. Chem. C 126, 11426, 2022; Lukens et al., Chemical Science, 2023; and Itoh et al., Journal of Luminescence, 2009).", "With spin–orbit coupling a gap in r²SCAN+U is usually too narrow, so it needn't be nearer the real one than the gap without.", "r²SCAN+U can choose the wrong magnetic order, or give one to a crystal that really has none."], "caution": "Some of these results are doubtful; see the notes after them.", "structure": {"cell": {"a": 8.672, "c": 22.257}, "sites": [["Tl", "3a", 0, 0, 0], ["In", "3a", 0, 0, 0.1963], ["In", "3a", 0, 0, 0.7074], ["U", "3a", 0, 0, 0.5091], ["I", "9b", 0.0013, 0.2854, 0.5986], ["I", "9b", 0.0519, 0.7115, 0.1003]], "relaxed_in": "r²SCAN+U (U = 1 eV on uranium)", "starting_structure": "a calculated one from the Alexandria database"}, "values": {"electron_mass_mₑ": 1.4, "electron_masses_by_direction_mₑ": {"in the ab plane": 1.7, "along c": 1.1}, "electron_density_of_states_mass_mₑ": 1.8, "effective_density_of_conduction_states_at_300_K_per_cm3": 6.2e+19, "conduction_bottom_at": "zone-boundary point k = (0.5, 0, 0.5)", "distance_to_the_next_conduction_band_of_its_spin_eV": 0.11, "distance_to_the_conduction_bottom_of_the_other_spin_eV": 0.38, "hole_mass_mₑ": 7.0, "hole_masses_by_direction_mₑ": {"in the ab plane": 4.8, "along c": "over 50"}, "hole_density_of_states_mass_mₑ": 4.6, "effective_density_of_valence_states_at_300_K_per_cm3": 2.4e+20, "valence_top_at": "zone-boundary point k = (0, 0, 1.5)", "distance_to_the_next_valence_band_of_its_spin_eV": 0.01, "distance_to_the_valence_top_of_the_other_spin_eV": 0.55}, "ground_state": {"method": "r²SCAN+U", "program": "dft", "energy_above_hull_meV_per_atom": 38, "magnetic_order": "ferromagnetic", "kind_of_order_is_decided_in_this_method": false}, "notes_on_the_results": {"notes": ["Holes, whose edge lies at the zone-boundary point k = (0, 0, 1.5): 4.75 mₑ in the ab plane and 210 along c, with a harmonic mean of 7.04. Their density-of-states mass, that of one band with both spins which would hold as many carriers as all their valleys do, is 4.56 mₑ. At the edge's own wavevector, the next band of its spin lies 0.14 eV lower. Among the states within 0.1 eV of the edge, that vertical distance falls to about 0.01 eV. The other spin's edge lies about 0.55 eV lower.", "The remaining notes are on the crystal's structure and ground state.", "The magnetic order is undecided, since the lowest states are too close to rank with confidence. The spins lie 8.7 Å or more apart and hardly couple, so they would be paramagnetic at all but the lowest temperatures.", "The gap depends on the order: in r²SCAN+U and on the same k-points, another state, with opposed spins and no net moment, has a gap that is 0.14 eV wider."], "on_the_method": {"known_error": "We have no test on magnets or on bands as narrow as its holes', whose masses depend strongly on the functional and the U, and whose real carriers often hop as small polarons."}}, "run_times": {"this_property": ["r²SCAN+U single point with band energies, 6 runs (10 atoms, 128 k-points, spin-polarised): from 72 s (bands at 1 k-point) to 8.7 min (bands at 320 k-points) on 16 vCPUs (Intel Xeon), summing to 30 min.", "BoltzTraP2, band interpolation and Boltzmann transport (10 atoms, 11 bands, 433 irreducible k-points): 4 s on 4 vCPUs (AMD EPYC).", "Together these used 8.0 vCPU-hours."]}}